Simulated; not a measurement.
{"formula": "Ca2PdAg6", "space_group": "C2/m", "property": "plasma frequency and Fermi velocity", "method": {"name": "r²SCAN", "program": "The DFT code and BoltzTraP2 26.3.1", "known_error": "In our tests on 28 metals, its plasma frequencies missed the measured ones by 13% in the median and were mostly too high, most of all in the magnets Fe and FeSn, at 1.7 and 2.6 times the measured."}, "notes": ["BoltzTraP2 interpolated the bands from 6898 irreducible k-points. The sums over the Fermi surface are at 300 K, without spin–orbit coupling. The plasma frequency is Drude's, unscreened. All electrons are taken to have one mean free path λ, which isn't calculated. Correlations that make electrons heavier are left out."], "structure": {"cell": {"a": 14.344, "b": 4.741, "c": 5.429, "beta": 101.46}, "sites": [["Ca", "4i", 0.4203, 0, 0.1951], ["Pd", "2a", 0, 0, 0], ["Ag", "4i", 0.0968, 0, 0.4742], ["Ag", "4i", 0.2006, 0, 0.0651], ["Ag", "4i", 0.296, 0, 0.6324]], "relaxed_in": "r²SCAN", "starting_structure": "a calculated one from the Alexandria database"}, "values": {"plasma_frequency_eV": 5.47, "rms_fermi_velocity_1e5_m_per_s": 8.46, "resistivity_times_mean_free_path_1e-16_ohm_m2": 14.4, "lowest_plasma_frequency_eV": 5.13, "highest_plasma_frequency_eV": 5.89, "resistivity_times_mean_free_path_along_best_axis_1e-16_ohm_m2": 12.4, "resistivity_times_mean_free_path_along_worst_axis_1e-16_ohm_m2": 16.0}, "ground_state": {"method": "r²SCAN", "program": "dft", "energy_above_hull_meV_per_atom": 89, "magnetic_order": "none"}, "notes_on_the_results": {"notes": ["The plasma frequency is 5.89 eV at 24° from [10−1], 5.36 along b and 5.13 at 25° from [101], with a root mean square of 5.47. On their own k-mesh, these sums have 0.32 states per eV and atom at the Fermi level.", "The resistivity times λ is 12.4 × 10⁻¹⁶ Ω m² at 25° from [10−1], 15.5 along b and 16.0 at 24° from [101], with a harmonic mean of 14.4."]}, "run_times": {"this_property": ["r²SCAN single point with band energies, 18 runs (9 atoms, 280 k-points): from 11 s (bands at 314 k-points) to 37 s (bands at 835 k-points) on 16 vCPUs (AMD EPYC), summing to 6.5 min.", "BoltzTraP2, band interpolation and Boltzmann transport, 4 runs (9 atoms, 6 bands): from 14 s (947 irreducible k-points) to 44 s (2,507 irreducible k-points) on 4 vCPUs (Intel Xeon), summing to 91 s.", "BoltzTraP2, band interpolation and Boltzmann transport (9 atoms, 6 bands, 6,898 irreducible k-points): 1.9 min on 32 vCPUs (AMD EPYC).", "Together these used 2.8 vCPU-hours."]}}